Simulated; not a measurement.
{"formula": "K3CmF8", "space_group": "I4/mmm", "property": "relaxed structure and formation energy", "method": {"name": "r²SCAN", "program": "dft", "known_error": "On compounds of Pa to Cm in our tests, with or without rVV10, it missed over 50 measured formation enthalpies by 0.07 to 0.08 eV per atom and 147 volumes by 2.2% on average."}, "notes": ["DFT took every step of the relaxation. No distortion of lower symmetry was looked for, except any that an order of spins or orbitals brings, so the crystal may be unstable against one.", "The values with spin–orbit coupling rest on a further run, with no atom moved and the spins started along c. All the others leave it out. With Pa to Cm we haven't tested the coupling's effect on the formation energy against measurement, and it can differ much between functionals and between programs.", "The hull is built from a list of measured and predicted phases of these elements, in the same method. Most of those were relaxed by a learned potential and then loosely by DFT, which in a few left the potential's cell as it was.", "In our tests the cohesive energies of Th to Cm missed by up to 1 eV per atom.", "The density takes Cm's mass number as 247.", "A label such as K1 counts that element's sites, in the structure's order.", "The formation energy is relative to bcc K, antiferromagnetic distorted double hcp Cm and F₂ molecules.", "Our list of phases has no other structure of this formula, so none was compared.", "Nearly all the compounds of Cm from which the hull is built are copies of like elements' compounds, so a missing competing phase is likelier than usual.", "A partly filled 5f shell has several states in r²SCAN, and a calculation can end in one that is up to 0.1 eV per atom above the lowest, with another gap and another ranking of the magnetic orders.", "The moments on curium are the spins alone, without the orbital moment, which opposes the spin and is usually as large or larger. The real moments on curium, and their order, may be quite different, or they may vanish.", "Curium has no stable isotope, so this crystal is radioactive.", "r²SCAN can choose the wrong magnetic order, or give one to a crystal that really has none."], "caution": "Some of these results are doubtful; see the notes after them.", "values": {"formation_energy_eV_per_atom": -3.036, "energy_above_hull_meV_per_atom": 8, "cohesive_energy_eV_per_atom": 4.15, "band_gap_eV": 0.16, "gap_is_direct": false, "least_direct_gap_eV": 0.21, "density_g_per_cm3": 4.21, "volume_Å3_per_atom": 16.96, "magnetic_order": "ferromagnetic", "kind_of_order_is_decided_in_this_method": false, "net_moment_μB_per_formula_unit": 5.0, "formation_energy_with_spin_orbit_eV_per_atom": -3.073, "band_gap_with_spin_orbit_eV": 0.21, "dimensions_of_bonding": 3, "is_polar": false, "nearest_neighbours_Å": {"Cm–F": 2.2, "K–F": 2.68}, "neighbours": {"K1": "8 F at 2.70 Å [distorted KF₈ cube]", "K2": "8 F at 2.68 Å [distorted KF₈ cube]", "Cm": "8 F at 2.20 Å [CmF₈ cube]", "F": "1 Cm at 2.20 Å and 3 K (2 at 2.68 and 1 at 2.70 Å)"}, "lowest_mixture_of_other_formulas": [{"formula": "K2CmF6", "space_group": "Immm", "share_of_atoms": 0.75, "formation_energy_eV_per_atom": -3.376, "structure_is_by_analogy": true}, {"formula": "KF2", "space_group": "I4/mmm", "share_of_atoms": 0.25, "formation_energy_eV_per_atom": -2.048, "structure_is_from": "our own calculations"}], "energy_above_that_mixture_meV_per_atom": 8}, "structure": {"cell": {"a": 5.884, "c": 11.757}, "sites": [["K", "2a", 0, 0, 0], ["K", "4d", 0, 0.5, 0.25], ["Cm", "2b", 0, 0, 0.5], ["F", "16m", 0.2146, 0.2146, 0.391]], "relaxed_in": "r²SCAN", "before_relaxation": {"source": "a guess, made by putting other elements into another crystal's structure, with its cell estimated from like compounds, by learned potentials and a fit to DFT's volumes", "space_group": "I4/mmm", "cell": {"a": 5.934, "c": 11.727}, "sites": [["K", "2a", 0, 0, 0], ["K", "4d", 0, 0.5, 0.25], ["Cm", "2b", 0, 0, 0.5], ["F", "16m", 0.2151, 0.2151, 0.3911]]}}, "notes_on_the_results": {"notes": ["The relaxed crystal is itself among the listed phases, one built by analogy with a form of K₃PuF₈.", "The magnetic order is undecided, since the lowest states are too close to rank with confidence.", "A distortion to a lower symmetry strains the crystal by up to 0.5% and shifts atoms by up to 0.03 Å, which is averaged out in the structure that is given. Before that averaging, Cm has 8 F (4 at 2.17 and 4 at 2.22 Å).", "The band gap is indirect, from the zone-boundary point k = (0, 0, 1) to a point near k = (0.4, 0.4, 0). Both edges of the gap belong to the majority spin. The least direct gap within one spin lies at a point near k = (0.33, 0.33, 0). r²SCAN puts the filled 5f levels of curium too high and the empty ones too low, so the real gap may be much wider than r²SCAN's, as it was by 1.5 to 2 eV in our tests of three dioxides. Here k is in the reciprocal axes of the conventional cell.", "Spin–orbit coupling changes the gap by at most a third, and on average narrows the direct gaps by under a third of the least one, so the bands are taken not to be inverted by it."]}, "run_times": {"relaxation_and_ground_state": ["r²SCAN single point, 8 runs (spin-polarised): from 28 s (12 atoms, 5×5×5 k-mesh, light settings) to 50 s (24 atoms, 64 k-points, light settings) on 4 vCPUs (Intel Xeon), summing to 4.6 min.", "r²SCAN single point, 15 runs (spin-polarised): from 10 s to 3.1 min (both of those: 24 atoms, 64 k-points, light settings) on 16 vCPUs, summing to 10 min.", "r²SCAN relaxation, 4 runs (spin-polarised): from 31 s (12 atoms, 200 k-points, 5 steps) to 72 s (12 atoms, 96 k-points, 9 steps) on 16 vCPUs, summing to 3.3 min.", "r²SCAN single point with band energies, 2 runs (12 atoms, 200 k-points, spin-polarised): 16 s (bands at 18 k-points) and 35 s (bands at 110 k-points) on 16 vCPUs (Intel Xeon).", "r²SCAN single point with band energies (12 atoms, 75 k-points, bands at 16 k-points, spin-polarised): 27 s on 4 vCPUs (Intel Xeon).", "r²SCAN+SOC single point with band energies, 2 runs (12 atoms, 75 k-points): 57 s (bands at 16 k-points) and 1.9 min (with a search for the band edges over many further k-points) on 16 vCPUs (Intel Xeon).", "Together these used 4.8 vCPU-hours."]}}